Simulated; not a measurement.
{"formula": "ScPO4", "space_group": "Cmcm", "property": "relaxed structure and formation energy", "method": {"name": "r²SCAN", "program": "dft", "known_error": "On oxides and halides in our tests, it missed measured formation enthalpies by 0.07 eV per atom and volumes by 1% on average. Its competing phases and elements may have used any of our builds. Put on one zero, their energies agreed within 0.13 meV per atom in nine of ten, but about one magnetic run in fifty ended in another state."}, "notes": ["A learned potential took the relaxation's first steps, and DFT finished it. No distortion of lower symmetry was looked for, except any that an order of spins or orbitals brings, so the crystal may be unstable against one.", "The hull is built from a list of measured and predicted phases of these elements, in the same method. Most of those were relaxed by a learned potential and then loosely by DFT, which in a few left the potential's cell as it was.", "In our tests the cohesive energies of 22 transition metals missed by 0.4 eV per atom on average, and a compound carries its elements' errors in proportion.", "A label such as O1 counts that element's sites, in the structure's order.", "The formation energy is relative to hcp Sc (ferromagnetic in r²SCAN, unlike the real metal; the moments lower that metal by about 40 meV per Sc atom), black P (measured enthalpies usually start from red P or else from white P, which lies higher) and O₂ molecules.", "The gap in r²SCAN is typically 20 to 30% too narrow, by our tests."], "structure": {"cell": {"a": 5.293, "b": 8, "c": 6.678}, "sites": [["Sc", "4a", 0, 0, 0], ["P", "4c", 0, 0.3526, 0.25], ["O", "8f", 0, 0.2487, 0.0604], ["O", "8g", 0.241, 0.4661, 0.25]], "relaxed_in": "r²SCAN", "before_relaxation": {"source": "a calculated one from the Open Quantum Materials Database", "space_group": "Cmcm", "cell": {"a": 5.288, "b": 7.898, "c": 6.664}, "sites": [["Sc", "4a", 0, 0, 0], ["P", "4c", 0, 0.3567, 0.25], ["O", "8f", 0, 0.253, 0.0575], ["O", "8g", 0.2422, 0.4719, 0.25]]}}, "values": {"formation_energy_eV_per_atom": -3.103, "energy_above_hull_meV_per_atom": 61, "cohesive_energy_eV_per_atom": 6.23, "band_gap_eV": 4.0, "gap_is_direct": false, "least_direct_gap_eV": 4.19, "density_g_per_cm3": 3.29, "volume_Å3_per_atom": 11.78, "magnetic_order": "none", "dimensions_of_bonding": 3, "is_polar": false, "nearest_neighbours_Å": {"P–O": 1.51, "Sc–O": 2.03}, "neighbours": {"Sc": "6 O (2 at 2.03 and 4 at 2.18 Å) [ScO₆ octahedron, angles 78 to 102°]", "P": "4 O (2 at 1.51 and 2 at 1.57 Å)", "O1": "1 P at 1.51 Å and 1 Sc at 2.03 Å (P–O–Sc 135°)", "O2": "1 P at 1.57 Å and 2 Sc at 2.18 Å"}, "shortest_distances_of_other_pairs_Å": {"Sc–Sc": 3.34}, "lowest_mixture_of_other_formulas": [{"formula": "ScP3O9", "space_group": "I-43d", "share_of_atoms": 0.542, "formation_energy_eV_per_atom": -2.686, "structure_is_from": "the Materials Project"}, {"formula": "Sc3O3(PO4)", "space_group": "R3m", "share_of_atoms": 0.458, "formation_energy_eV_per_atom": -3.4, "structure_is_from": "OQMD"}], "energy_above_that_mixture_meV_per_atom": -90}, "measured": ["Measured on ScPO4 (tetragonal, I41/amd): density 3.7 g/cm³.", "Measured on ScPO4 (pretulite, I41/amd): density 3.71 g/cm³ (calculated from X-ray cell).", "Measured on ScPO4 (I41/amd): optical gap 7.5 eV (powder, exciton peak in VUV luminescence excitation spectrum).", "Measured on ScPO4 (I41/amd): volume 10.43 Å³/atom (diffraction)."], "notes_on_the_results": {"notes": ["Through its 6 O, Sc shares edges with 2 Sc, and corners with 6 P. Through its 4 O, P shares corners with 6 Sc.", "The crystal lies 61 meV per atom above another structure of this formula, a measured one (COD 9001949) in space group I4_1/amd. That structure has a formation energy of −3.164 eV per atom and 10.5 Å³ per atom, and is listed with 12 atoms in its primitive cell. On its own mesh of k-points, that structure's gap is 5.2 eV in r²SCAN.", "No moments survive from a start with parallel spins.", "The band gap is indirect, from the zone-boundary point k = (0, 0, 0.5) to the zone-boundary point k = (0, 1, 0). The least direct gap lies at the zone-boundary point k = (0, 1, 0). Here k is in the reciprocal axes of the conventional cell."]}, "run_times": {"relaxation_and_ground_state": ["The learned potential PET-MAD, first guess at the structure, which DFT may not use (12 atoms): 12 s on 4 vCPUs (Intel Xeon).", "r²SCAN single point, 2 runs (12 atoms): 8 s (60 k-points, spin-polarised) and 12 s (320 k-points) on 4 vCPUs (AMD EPYC).", "r²SCAN relaxation (12 atoms, 60 k-points, 5 steps): 12 s on 4 vCPUs (AMD EPYC).", "r²SCAN single point with band energies, 2 runs (12 atoms, 60 k-points): 6 s (bands at 20 k-points) and 14 s (bands at 99 k-points) on 4 vCPUs (AMD EPYC).", "Together these used 4.3 vCPU-minutes."]}}